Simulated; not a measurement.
{"formula": "Ba5Ta4O15", "space_group": "P-3m1", "property": "point defect", "of": {"defect": "Cl on O's site", "site": ["O", "6i", 0.1633, 0.8367, 0.3859]}, "method": {"name": "r²SCAN supercell at one k-point, searched from several starting structures in PBEsol, relaxed in VASP, given its energies by single points in our DFT code, corrected for its size, and set against HSE06's band edges", "program": "VASP 6.6.1 for the supercells' structures, with our DFT code for their energies, our DFT code for the band edges and the permittivity, and pydefect 0.10.1 for the correction", "known_error": "Twenty donors' levels were 0.15 eV from measured ones on average, but the seven deeper than 0.1 eV were 0.4 off and the worst 1.4; formation energies were 0.5 eV off for Schottky and Frenkel pairs, nearly all in halides, and a like calculation of neutral oxygen vacancies was 0.8 eV off. All those tests but the oxygen vacancies' had VASP's energies for the supercells, and not our DFT code's. The cells weren't relaxed again in our DFT code, which would usually change the energies only slightly."}, "notes": ["Charges from +1 to −1 were calculated, in a supercell of 72 atoms whose images lie 10.0 Å apart. There, at one mean-value k-point, away from Γ, VASP relaxed nine defect structures with PBEsol, and then, with r²SCAN, the best at each charge that the defect held. A relaxation stops, often at its first step in the second functional, once it is predicted to gain under 4 meV more in the first or 8 meV in the second, and that gain is counted. One that runs out of steps may have up to 50 meV left. The size correction (after Kumagai and Oba) uses a static permittivity of 19 to 49 by axis. Of three sites it is on the one that is lowest at a charge of +1, by 1.04 and 1.28 eV in PBEsol. Its other charges were started only there, and on another site its levels may differ.", "Only the nearest neighbours are listed, so longer bonds may be left out. In such a compound of Ta, HSE06's gap may be too wide as well as too narrow, and the levels' depths err with it. The edges' error also passes into the formation energies of charged states, and of those with a shallow or localised carrier.", "The remaining notes are on the crystal's structure and ground state.", "In a wide-gap oxide of Ti, V, Nb, Ta, Mo or W, the gap in r²SCAN is typically 0 to 15% below the measured edge of absorption, by our tests.", "With spin–orbit coupling a gap in r²SCAN is usually too narrow, so it needn't be nearer the real one than the gap without."], "caution": "Some of these results are doubtful; see the notes after them.", "structure": {"cell": {"a": 5.8, "c": 11.85}, "sites": [["Ba", "1a", 0, 0, 0], ["Ba", "2d", "1/3", "2/3", 0.2114], ["Ba", "2d", "1/3", "2/3", 0.5681], ["Ta", "2c", 0, 0, 0.3137], ["Ta", "2d", "1/3", "2/3", 0.8962], ["O", "3e", 0.5, 0, 0], ["O", "6i", 0.1633, 0.8367, 0.3859], ["O", "6i", 0.1689, 0.8311, 0.8093]], "relaxed_in": "r²SCAN", "starting_structure": "a measured one from the Crystallography Open Database"}, "values": {"host_band_gap_eV": 4.53, "stable_charges": [1, 0], "further_charges_may_be_stable": true, "transition_levels": [{"charges": "+1/0", "above_valence_band_eV": null, "below_conduction_band_eV": null}], "formation_energy_with_fermi_level_at_valence_band_top_eV": {"+1": -1.96, "0": null}, "formation_energy_with_fermi_level_in_mid_gap_eV": 0.3, "growth_for_these_energies": {"favours_the_defect": "most", "chemical_potentials_from_elements_at_0_K_eV": {"Cl": -3.31, "O": -4.56}, "in_equilibrium_with": ["elemental Ta", "solid BaCl₂ from the Materials Project", "solid Ba₃Ta₅O₁₅ from the Materials Project"]}, "unpaired_electrons": {"+1": 0, "0": 1}}, "ground_state": {"method": "r²SCAN", "program": "our DFT code", "energy_above_hull_meV_per_atom": 0, "magnetic_order": "none"}, "notes_on_the_results": {"notes": ["Aligned by the mean electrostatic potential, HSE06's valence-band top lies 0.70 eV below r²SCAN's, and its conduction-band bottom 0.24 eV above r²SCAN's, whose gap is 3.58 eV with the supercell's settings. These values leave out spin–orbit coupling, which narrows the ground state's gap by 0.11 eV. Unless it is said below, a deep level stays put while those edges move, so its depth changes by that edge's shift.", "The formation energies and levels are from single points in our DFT code with r²SCAN, at the same k-point, on the structures that VASP relaxed: the perfect cell's and the defect's at a charge of +1, and also as the trapped electron distorts it. The elements' energies are our DFT code's too, as the chemical potentials are. The structures, the spins, the orbitals that decide which states count and the relaxation that follows a capture are VASP's. So are r²SCAN's own gap and band edges above.", "It isn't known whether the defect can turn negative.", "At a charge of +1, it has 1 Ta at 2.37 Å and 4 Ba at 2.88 to 3.05 Å, where O had 1 Ta at 1.85 Å and 4 Ba at 2.68 to 2.95 Å, and lies 0.3 Å off the site. At a charge of 0 the defect has the localised electron. 44% of its orbital is on one Ta, with 18% in all on two more Ta nearby. The first Ta's 6 bonds to O, of 1.95 to 2.06 Å, lengthen by between 0.00 and 0.06 Å.", "The following capture's numbers are only for information, and aren't settled, since the energy of one of its two charges isn't. At a charge of 0 the defect can capture a hole from the valence-band top, which frees 4.15 eV. The atoms then move, by 1.3 amu^½ Å in mass-weighted distance, and give 0.54 eV to phonons, so the emission peaks at 3.61 eV. Of that relaxation, 0.31 eV is the correction for the cell's size, mostly for the ions' polarisation beyond it. The motion and its forces are only those within the cell. By the forces that set off that motion, the phonons' mean energy is 81 meV, and so the Huang–Rhys factor is 6.7. That makes the band 0.49 eV wide at half its height in the cold, and 0.52 eV at 300 K. The two states' parabolas cross 6.0 eV up, which is the classical barrier to capture without light. Any error in HSE06's gap passes into these energies.", "At a charge of −1 the extra electrons spread widely from each of the search's usual starting structures that settled in PBEsol, whose conduction band lies too low. So three distorted starting structures were relaxed again at a k-point where that band lies 0.18 eV higher. None gave a settled structure with those electrons localised in the gap. A DX centre isn't ruled out.", "At a charge of 0 the electron is loosely trapped. In our tests such ones came out up to 1.1 eV deeper than in HSE06, so that charge's energy and levels aren't settled.", "These numbers aren't settled, and are only for information. With the Fermi level at the valence-band top, the formation energy came out at 2.19 eV at a charge of 0. A localised carrier's energy is from an orbital of the distorted cell without it, and moves with its band edge from r²SCAN to HSE06. Counted from the valence-band top, the runs put the level (+1/0) at 4.15 eV.", "Cl₂ and O₂ are taken as no richer than at 1000 K and 1 bar, and all else is at 0 K. With the Fermi level less than 1.96 eV above the valence-band top its energy is below zero, so it would form until it had pushed the Fermi level back."]}, "run_times": {"this_property": ["Our DFT code, HSE06 single point with band energies (24 atoms, 36 k-points, bands at 1 k-point): 71 s on 16 vCPUs (AMD EPYC).", "Our DFT code, r²SCAN single point with band energies, 2 runs (24 atoms, 75 k-points): 15 s (bands at 4 k-points) and 20 s (bands at 13 k-points) on 4 vCPUs.", "Our DFT code, r²SCAN DFPT Γ-point phonons, permittivity and Born charges with their ground state (24 atoms, 36 k-points, further k-points of its own for the field's response): 56 s on 16 vCPUs (AMD EPYC).", "pydefect, finite-size charge corrections, 12 runs: 2 to 5 s each on 4 vCPUs, summing to 37 s.", "Our DFT code, r²SCAN single point, 3 runs (72 atoms, 1 k-point): from 20 s to 27 s (charged cell) on 4 vCPUs (Intel Xeon), summing to 73 s.", "Its runs, timed or not, include those on the perfect crystal, and any on an element, but not those behind its hull of competing phases."]}}